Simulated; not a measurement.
{"formula": "Ba2Cu(PO4)2", "space_group": "C2/m", "property": "band gap and magnetic moments under pressure", "method": {"name": "r²SCAN, from cells of slightly less and more volume with the shape and atoms relaxed, at 0 K", "program": "dft", "known_error": "In our tests of r²SCAN on nine mostly stiff crystals without moments, the gap's dE/d ln V was on average 1.0 eV from the measured one and its dE/dP 7 meV per GPa, though a soft crystal's error per GPa can be many times that, and those tests say nothing of a magnet's slopes."}, "notes": ["The remaining notes are on the crystal's structure and ground state.", "r²SCAN can choose the wrong magnetic order, or give one to a crystal that really has none."], "caution": "Some of these results are doubtful; see the notes after them.", "values": {"gap_slope_with_pressure_meV_per_GPa": 12.8, "gap_slope_with_log_volume_eV": -0.84, "least_direct_gap_slope_with_log_volume_eV": -0.9, "log_moment_slope_with_log_volume": 0.05, "hydrostatic_bulk_modulus_GPa": 65.7}, "structure": {"cell": {"a": 12.2, "b": 5.142, "c": 6.896, "beta": 105.62}, "sites": [["Ba", "4i", 0.3262, 0, 0.2855], ["Cu", "2a", 0, 0, 0], ["P", "4i", 0.3673, 0, 0.7987], ["O", "4i", 0.2456, 0, 0.6581], ["O", "4i", 0.4539, 0, 0.6769], ["O", "8j", 0.1215, 0.2561, 0.0622]], "relaxed_in": "r²SCAN", "starting_structure": "a calculated one from the Open Quantum Materials Database"}, "ground_state": {"method": "r²SCAN", "program": "dft", "energy_above_hull_meV_per_atom": 0, "band_gap_eV": 1.89, "magnetic_order": "antiferromagnetic"}, "notes_on_the_results": {"notes": ["With 2% less and more volume (steps of 0.02 in ln V), and the shape and atoms relaxed, in the same magnetic order, the pressure changes by +1.38 and −1.24 GPa, which is a bulk modulus of 65.7 GPa. Each 1% of volume changes a by 0.31%, b by 0.21% and c by 0.46%, and the angles too.", "The r²SCAN gap changes by +17 meV when squeezed and by −17 meV when stretched, so dE/d ln V is −0.84 eV and dE/dP is 12.8 meV per GPa.", "The least direct gap changes by +18 meV when squeezed and by −18 meV when stretched, so its dE/d ln V is −0.90 eV and its dE/dP is 13.7 meV per GPa.", "The integral of the spin density's size, which is 0.08 μB per atom, changes by −0.10% when squeezed and by +0.10% when stretched, so d ln m/d ln V is 0.05.", "A slope of under 1 eV in the volume is within the method's error, so even its sign is unsure.", "The remaining notes are on the crystal's structure and ground state.", "The crystal's relaxation began in space group P-1 with 13 atoms in the primitive cell, and ended within 0.03 Å of the higher symmetry of space group C2/m.", "Without a U, the gap in r²SCAN of a compound with moments on an open d shell can be several times too narrow."]}, "run_times": {"this_property": ["r²SCAN relaxation in a fixed cell, 9 runs (26 atoms, 108 k-points, spin-polarised): from 37 s (1 step) to 75 s (6 steps) on 16 vCPUs (AMD EPYC), summing to 9.1 min.", "r²SCAN single point with band energies, 3 runs (26 atoms, 108 k-points, bands at 78 k-points, spin-polarised): 45 to 52 s each on 16 vCPUs (AMD EPYC), summing to 2.5 min.", "Together these used 3.1 vCPU-hours."]}}